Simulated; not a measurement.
{"series": "Core levels of the products of the adsorption of the hydrogen halides on aminated monoclinic HfO₂(001), with 3.8 bridging NH₂ and 3.8 bridging OH per nm²", "what_changes": "the halogen", "about": "These values are gathered from the members' own records, and the series may have further members that aren't given here. A pair of members is compared in the methods that have both. The methods disagree on it if two put it in opposite orders, each by more than any stated margin, and it's otherwise too close to tell if one is within that margin. Signs are counted likewise. A percentage is null where the mean size is within the margin. Agreement between methods doesn't show that they're right.", "quantities": [{"quantity": "shift of the named atom's line from the free molecule's, in eV", "methods_and_checks": ["Plane-wave PAW DFT in VASP 6.6.1, as the difference of total energies with and without a core hole, corrected on a surface for the hole's periodic images. Each functional takes the same structure, which r²SCAN+rVV10 in our DFT code relaxed, mostly from a learned potential's proposal. Each element's binding energies are tied to one measured line, so the functionals' agreement on their size shows little, and it's their changes between members that test them. The runs have a frozen core, and on our test molecules r²SCAN's 2p shifts of Al, Si, P and S were on average 6 to 7% larger than all-electron PySCF's, by up to 0.6 eV, and some metals' were off by as large a share or more. A small shift whose initial- and final-state parts nearly cancel can be off by a larger one. A member with unlike atoms of an element gives the sort that its note names. Unless the quantity names an element, that atom can be of another element from one member to the next, as the one that binds comes first. Outside metals each face has its own zero, its vacuum level, so a change of binding energy between faces includes that of their potentials, and spectra wouldn't show it as it stands. Members can differ in their site and coverage, and their own records have the known errors."], "members": [{"member": "HF", "note": "1s of F, bonded to 2 Hf of the surface; counted from free HF's F bonded to H; its sort is unchecked against measurements", "r²SCAN": -4.99, "HSE06": -5.06, "PBEsol": -5.02}, {"member": "HCl", "note": "2p3/2 of Cl, bonded to Hf of the surface; counted from free HCl's Cl bonded to H; its sort is unchecked against measurements", "r²SCAN": -5.13, "HSE06": -5.13, "PBEsol": -5.04}, {"member": "HBr", "note": "3d5/2 of Br, bonded to Hf of the surface; counted from free HBr's Br bonded to H; its sort is unchecked against measurements", "r²SCAN": -4.52, "HSE06": -4.53, "PBEsol": -4.42}], "agreement": {"margin": 0.1, "all methods": {"on_each_member's_sign": {"agree": 3, "disagree": 0}, "on_each_pair's_order": {"agree": 2, "disagree": 0, "too_close_to_tell": 1}}, "HSE06 against r²SCAN": {"on_each_member's_sign": {"agree": 3, "disagree": 0}, "on_each_pair's_order": {"agree": 2, "disagree": 0, "too_close_to_tell": 1}, "mean_difference": -0.0267, "mean_absolute_difference_as_percent_of_the_mean_size": 0.5, "mean_absolute_difference_in_changes_between_members_as_percent_of_their_mean_size": 11.5}, "PBEsol against r²SCAN": {"on_each_member's_sign": {"agree": 3, "disagree": 0}, "on_each_pair's_order": {"agree": 2, "disagree": 0, "too_close_to_tell": 1}, "mean_difference": 0.0533, "mean_absolute_difference_as_percent_of_the_mean_size": 1.5, "mean_absolute_difference_in_changes_between_members_as_percent_of_their_mean_size": 21.3}}}, {"quantity": "shift from the substrate's own line, of a surface atom that the species has changed, in eV", "methods_and_checks": ["Plane-wave PAW DFT in VASP 6.6.1, as the difference of total energies with and without a core hole, corrected on a surface for the hole's periodic images. Each functional takes the same structure, which r²SCAN+rVV10 in our DFT code relaxed, mostly from a learned potential's proposal. Each element's binding energies are tied to one measured line, so the functionals' agreement on their size shows little, and it's their changes between members that test them. The runs have a frozen core, and on our test molecules r²SCAN's 2p shifts of Al, Si, P and S were on average 6 to 7% larger than all-electron PySCF's, by up to 0.6 eV, and some metals' were off by as large a share or more. A small shift whose initial- and final-state parts nearly cancel can be off by a larger one. A member with unlike atoms of an element gives the sort that its note names. Unless the quantity names an element, that atom can be of another element from one member to the next, as the one that binds comes first. Outside metals each face has its own zero, its vacuum level, so a change of binding energy between faces includes that of their potentials, and spectra wouldn't show it as it stands. Members can differ in their site and coverage, and their own records have the known errors."], "members": [{"member": "HF", "note": "4f7/2 of surface Hf bonded to 5 O and N, and to F of the species; its sort is unchecked against measurements", "r²SCAN": 0.08, "HSE06": 0.08, "PBEsol": 0.08}, {"member": "HCl", "note": "4f7/2 of surface Hf bonded to 5 O and N, and to Cl of the species; its sort is unchecked against measurements", "r²SCAN": 0.19, "HSE06": 0.2, "PBEsol": 0.17}, {"member": "HBr", "note": "4f7/2 of surface Hf bonded to 5 O and N, and to Br of the species; its sort is unchecked against measurements", "r²SCAN": -0.2, "HSE06": -0.22, "PBEsol": -0.19}], "agreement": {"margin": 0.1, "all methods": {"on_each_member's_sign": {"agree": 2, "disagree": 0, "too_close_to_tell": 1}, "on_each_pair's_order": {"agree": 2, "disagree": 0, "too_close_to_tell": 1}}, "HSE06 against r²SCAN": {"on_each_member's_sign": {"agree": 2, "disagree": 0, "too_close_to_tell": 1}, "on_each_pair's_order": {"agree": 3, "disagree": 0}, "mean_difference": -0.00333, "mean_absolute_difference_as_percent_of_the_mean_size": 6.4, "mean_absolute_difference_in_changes_between_members_as_percent_of_their_mean_size": 7.7}, "PBEsol against r²SCAN": {"on_each_member's_sign": {"agree": 2, "disagree": 0, "too_close_to_tell": 1}, "on_each_pair's_order": {"agree": 2, "disagree": 0, "too_close_to_tell": 1}, "mean_difference": -0.00333, "mean_absolute_difference_as_percent_of_the_mean_size": 6.4, "mean_absolute_difference_in_changes_between_members_as_percent_of_their_mean_size": 7.7}}}]}